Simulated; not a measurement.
{"property": "adsorption energy", "adsorbate": "Sn(NMe2)4", "adsorbate_name": "tetrakis(dimethylamido)tin", "adsorbate_formula": "C8H24N4Sn", "surface": "amorphous SiO₂ with 4.1 OH per nm²", "series": ["Adsorption of the compounds M(NMe2)4 on amorphous SiO₂ with 4.1 OH per nm², changing the central atom M", "Adsorption of Sn(NMe2)4 on hydroxylated amorphous oxides, changing the oxide", "Adsorption of Sn(NMe2)4 on hydroxylated SiO₂, changing its form and face", "Adsorption of Sn(NMe2)4 on the metals, nitrides and oxides that meet in selective deposition, changing the surface", "Adsorption of Sn(NMe2)4 on amorphous SiO₂, changing how the surface is ended"], "definition": "The energy of the slab with one adsorbate, less those of the relaxed clean slab and the free adsorbate, so that a negative one means binding. It has no zero-point, thermal or spin–orbit term.", "method": "Plane-wave PAW DFT, with a dipole correction and Gaussian smearing of 0.01 eV, extrapolated to none. r²SCAN+rVV10 relaxed the slabs at a cutoff of 570 eV with the Γ point. rev-vdW-DF2, RPBE-D3, HSE06-D3 and ωB97M-V are self-consistent single points on those structures, at 510 eV (570 for ωB97M-V). D3 is the dftd3 library's, with zero damping for RPBE and Becke–Johnson damping for HSE06. The free adsorbate is in a box, at Γ, relaxed from a conformer that the learned potential OrbMol chose. The DFT code's cutoffs are the middle of a smooth edge, and its single points have its search for lower electronic states. The slab's runs have no spin, and that with the adsorbate was tested for a magnetic state.", "slab": "The slab was cut from a glass that the learned potential PET-MAD-S 1.6 quenched from the melt, and that r²SCAN+rVV10 relaxed to zero stress. Its lower part is held, and the cut bonds there are capped with H or OH. That potential chose which silanols to condense, and annealed the top, and r²SCAN+rVV10 then chose among several forms. Its cell has 60 O, 29 Si and 12 H, and one adsorbate on one side, which is 0.69 per nm².", "search": "The learned potential PET-MAD with D3 and another learned potential proposed poses from 240 starts and 48 further moves. DFT took a few steps in 17 trials, and went on to relax 9. The search was for the whole molecule, and didn't look for its reactions, whose products may lie much lower. Starts were put in contact, so a barrier may lie between the gas and a structure here.", "known_errors": "Against 14 measured energies of small molecules on hydroxylated silica, r²SCAN+rVV10 failed our check. It missed them by 0.51 eV on average (95% of their mean), mostly binding too strongly, and changes between like cases by 0.30 eV (326%). The other methods' errors in the energies were 83% in rev-vdW-DF2, 78% in RPBE-D3, 101% in HSE06-D3 and 93% in ωB97M-V. All but one of those cases set a powder against the best site of a small patch of glass, which has deep hollows and strained Si. They leave out additions across a Si–O bond, by a rule made after the first results. On quartz, the one crystal, r²SCAN+rVV10's error was 5%. None of those adsorbates had Sn. In 76 adsorptions of molecules on silicon and, less often, its oxide and nitride, mostly weak ones, the mean differences from our values corrected to CCSD(T) were 8% (0.05 eV) for r²SCAN+rVV10, 10% for rev-vdW-DF2, 12% for ωB97M-V, 15% for RPBE-D3 and 17% for HSE06-D3. In 70 random cases, two searches that were at least as thorough as this one differed by over 0.05 eV in five (by up to 1.2 eV, or about 50%), and in a sixth only one of them found a minimum with the molecule whole. So a lower structure is missed in a few per cent or more. In 25 cases, 1.3 to 2 times the area moved the energy by 0.02 eV on average (1%), and 0.19 at most. In 27 cases on nine crystalline faces, a slab half as thick again moved it by 0.01 eV on average (1%) and 0.08 at most, but on rutile TiO₂(110) the thickness moved it by up to 0.3 eV (12%). ", "notes": ["This is one patch of 1.5 nm² of one glass, whose sites differ from each other and from other patches'. It has strained small rings, and hollows about 5 Å deep.", "The energies here count from a higher, metastable form."], "adsorption_energy_eV": {"r²SCAN+rVV10": -1.61, "rev-vdW-DF2": -1.53, "RPBE-D3": -1.56, "HSE06-D3": -1.62, "ωB97M-V": -1.48}, "agreement": "The 5 functionals agree on the sign. They span 0.14 eV, or 9% of r²SCAN+rVV10's value.", "lower_product_from_another_start": {"about": "So in r²SCAN+rVV10 the whole adsorbate is at best metastable. The barrier to this wasn't calculated and may be high, and other products may lie lower.", "binding": "It has become C8H25N4Sn (with H from the slab, bonded to the surface's O). Within the slab 1 O–H bond opened.", "energy_from_the_same_zero_eV": {"r²SCAN+rVV10": -2.17, "rev-vdW-DF2": -1.97, "RPBE-D3": -1.98, "HSE06-D3": -2.04, "ωB97M-V": -2.04}}, "log10_of_the_desorption_rate_per_s": {"about": "Only an estimate, which takes the binding energy for the barrier. Its prefactor of 1e16 per second is assumed, and could be off by two or three powers of ten. Each 0.1 eV of error in the energy is about another, and r²SCAN+rVV10 mostly binds too strongly, so the true rate is probably higher, and may lie outside the range. A reaction may come first.", "150 °C": {"r²SCAN+rVV10": -3, "range_over_the_functionals": [-3, -2]}, "300 °C": {"r²SCAN+rVV10": 2, "range_over_the_functionals": [2, 3]}}, "in_r²SCAN+rVV10": {"geometry": {"about": "A bond here is a distance within 0.4 Å of the sum of two covalent radii, or 0.3 Å with H.", "binding": "No atom of it is within bonding distance of the surface. It accepts 2 hydrogen bonds.", "hydrogen_bonds_ang": [{"surface O–H···N": 1.43}, {"surface O–H···N": 1.63}], "height_of_its_lowest_C_over_the_outermost_O_ang": -0.92, "its_most_changed_bonds_free_and_adsorbed_ang": {"Sn–N": [[2.033, 2.103], [2.033, 2.009], [2.033, 2.055], [2.033, 2.017]], "C–N": [[1.45, 1.473], [1.451, 1.472], [1.451, 1.465], [1.451, 1.461]]}, "largest_move_in_the_slab_but_for_H_ang": {"O": 0.3}, "shortest_distance_to_its_periodic_images_ang": 4.93}, "parts_of_the_energy_eV": {"straining_the_slab": 0.69, "straining_the_adsorbate": 0.17, "between_its_periodic_images_without_the_slab": -0.01, "joining_the_two_in_those_shapes": -2.46}, "rVV10's_term_within_the_whole_eV": -0.57, "bader_charges_e": {"net_on_the_adsorbate's_atoms": 0.24, "at_its_closest_bonds_before_and_after": {"surface H (which had bonds to 1 O)": [0.63, 0.61], "adsorbate N (which had bonds to 2 C and 1 Sn)": [-1.24, -1.2]}}, "dipole_of_the_free_adsorbate_debye": 0.0, "shift_of_the_vacuum_level_on_adsorption_eV": -0.88, "other_relaxed_structures": [{"binding": "No atom of it is within bonding distance of the surface. It accepts 2 hydrogen bonds.", "energy_from_the_same_zero_eV": -1.46}], "structure": {"about": "In Å, from the slab's nearest atom, with z along the outward normal.", "cell_ang": [[12.048, 0.0, 0.0], [-0.184, 12.041, 0.0], [0.0, 0.0, 35.0]], "adsorbate": ["Sn 1.05 -2.18 1.60", "C 2.28 0.32 0.52", "N 0.98 -0.16 1.03", "C 0.52 0.70 2.14", "H 3.06 0.27 1.29", "H 2.18 1.36 0.21", "H 2.59 -0.26 -0.34", "H -0.42 0.32 2.54", "H 0.36 1.71 1.76", "H 1.26 0.74 2.95", "C -0.89 -3.92 2.97", "N -0.73 -2.56 2.47", "C -1.93 -2.10 1.78", "H 0.02 -4.26 3.46", "H -1.16 -4.63 2.18", "H -1.70 -3.93 3.72", "H -2.76 -2.07 2.48", "H -1.79 -1.09 1.39", "H -2.22 -2.75 0.94", "C 3.88 -2.62 2.55", "N 2.48 -2.63 2.94", "C 2.27 -2.37 4.35", "H 4.42 -3.43 3.05", "H 3.99 -2.76 1.47", "H 4.38 -1.68 2.82", "H 2.73 -3.17 4.95", "H 1.21 -2.34 4.58", "H 2.72 -1.42 4.68", "C 2.26 -4.46 0.00", "N 1.41 -3.27 -0.11", "C 1.62 -2.57 -1.37", "H 2.19 -4.90 1.00", "H 3.31 -4.24 -0.21", "H 1.92 -5.22 -0.72", "H 0.97 -1.69 -1.43", "H 1.34 -3.23 -2.19", "H 2.66 -2.27 -1.53"], "nearest_atoms_of_the_slab": ["H 0.00 0.00 0.00", "H -0.04 -3.93 -0.47", "O 2.06 -3.29 -4.44", "H -2.54 -0.27 -0.77", "O -0.77 0.13 -0.77", "O -0.92 -4.39 -0.70", "O 0.24 2.58 -1.19", "O -1.24 -3.40 -3.18", "O 2.55 -7.75 -1.74", "O -4.66 -2.42 -0.45", "O 1.78 -0.64 -3.96", "H -4.32 -1.51 -0.58", "O 3.03 -5.62 -3.35", "Si 2.10 -4.92 -4.48", "Si 1.38 -1.89 -4.96", "O -3.48 -0.14 -1.02", "O 0.60 -5.44 -4.23", "O 4.83 -6.56 -1.67", "Si 3.64 -6.97 -2.67", "O 2.05 1.97 -2.90", "Si 1.25 3.26 -2.26", "Si -1.68 -4.52 -2.09", "O 6.27 -4.46 -1.64", "O -3.26 -4.29 -1.84", "O -0.25 0.96 -3.27", "O -0.23 -1.94 -5.04", "Si -0.76 1.39 -1.76", "Si 1.26 0.92 -3.87"]}}, "orbital_levels_from_the_vacuum_eV": {"about": "A thin slab's edges differ from a thick crystal's, and may be those of either face. An empty level within 1.2 eV of the vacuum is left out.", "r²SCAN+rVV10": {"clean_slab_over_the_whole_zone": {"highest_filled": -8.15, "lowest_empty": -1.94}, "free_adsorbate": {"highest_filled": -4.72}, "with_the_adsorbate_on_the_mesh": {"highest_filled": -5.11, "lowest_empty": -1.4, "shares_of_those_on_the_adsorbate": [0.99, 0.96]}}, "HSE06": {"clean_slab_over_the_whole_zone": {"highest_filled": -9.09, "lowest_empty": -1.75}, "free_adsorbate": {"highest_filled": -5.41}, "with_the_adsorbate_on_the_mesh": {"highest_filled": -5.79, "shares_of_those_on_the_adsorbate": [0.99]}}}, "runs_below": "They are those on the slab with its adsorbate, and any that ran out of memory. The references' had like inputs, and are left out with their warnings. The first steps were stopped after six on purpose, which the DFT code can call a failure.", "run_times": ["run in the DFT code that needed more memory, 4 runs: 44 to 148 s each on 8 vCPUs (AMD EPYC, Intel Xeon).", "relaxations with a learned potential, and not DFT (138 atoms): 82 s on one shared H100.", "search for poses with the learned potential PET-MAD-S 1.6.0 and D3 (138 atoms): 2,483 s on 16 vCPUs (AMD EPYC).", "r²SCAN+rVV10 first steps from several poses in the DFT code, 5 runs (138 atoms): 413 to 1,062 s each on 8 vCPUs (AMD EPYC, Intel Xeon).", "r²SCAN+rVV10 relaxation, 9 runs (138 atoms): 283 to 727 s each on 8 vCPUs (AMD EPYC).", "r²SCAN+rVV10 single point, 3 runs (138 atoms): 97 to 129 s each on 16 vCPUs (AMD EPYC).", "rev-vdW-DF2 and RPBE single points, 2 runs (138 atoms): 69 to 89 s each on 8 vCPUs (AMD EPYC, Intel Xeon).", "HSE06 single point, 2 runs (138 atoms): 12 s each on one H200.", "ωB97M-V single point, 2 runs (138 atoms): 20 to 28 s each on one H200."]}